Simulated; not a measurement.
{"formula": "CuScTe2", "space_group": "P2/m", "property": "plasma frequency and Fermi velocity", "method": {"name": "r²SCAN+rVV10", "program": "The DFT code and BoltzTraP2 26.3.1", "known_error": "In our tests on 28 metals, its plasma frequencies missed the measured ones by 13% in the median and were mostly too high, most of all in the magnets Fe and FeSn, at 1.7 and 2.6 times the measured."}, "notes": ["The remaining notes are on the crystal's structure and ground state.", "r²SCAN+rVV10 puts Cu's and Ag's filled d levels too high, so such a compound's gap is typically 0.6 to 1.1 eV too narrow, and can close."], "caution": "Some of these results are doubtful; see the notes after them.", "values": {"plasma_frequency_eV": null, "rms_fermi_velocity_1e5_m_per_s": null, "resistivity_times_mean_free_path_1e-16_ohm_m2": null}, "structure": {"cell": {"a": 6.75, "b": 4.16, "c": 7.194, "beta": 91.78}, "sites": [["Cu", "2m", 0.3718, 0, 0.3491], ["Sc", "1a", 0, 0, 0], ["Sc", "1f", 0, 0.5, 0.5], ["Te", "2m", 0.2462, 0, 0.6813], ["Te", "2n", 0.255, 0.5, 0.1654]], "relaxed_in": "r²SCAN+rVV10", "starting_structure": "a calculated one from the Alexandria database"}, "ground_state": {"method": "r²SCAN+rVV10", "program": "dft", "energy_above_hull_meV_per_atom": 29, "magnetic_order": "none"}, "notes_on_the_results": {"notes": ["BoltzTraP2 interpolated the bands from 728 irreducible k-points. The sums over the Fermi surface are at 300 K, without spin–orbit coupling. The plasma frequency is Drude's, unscreened. All electrons are taken to have one mean free path λ, which isn't calculated. Correlations that make electrons heavier are left out. The figures below failed a check, so they are only a guide, and aren't given as values.", "The plasma frequency is 0.23 eV at 11° from a, 0.15 at 11° from the normal to the ab plane and 0.12 along b, with a root mean square of 0.18. The root-mean-square velocity is 2.09 × 10⁵ m/s. On their own k-mesh, these sums have 0.007 states per eV and atom at the Fermi level.", "The resistivity times λ is 2100 × 10⁻¹⁶ Ω m² at 9° from a, 4900 at 9° from the normal to the ab plane and 6300 along b, with a harmonic mean of 3600. A product of over 999 isn't given as a value, since it is only rough, and the k-mesh's noise can make it far too low.", "With under 0.02 states per eV and atom at the Fermi level the sums are unsure, since the k-meshes may miss or misjudge such small pockets of carriers. The valence and conduction bands overlap by next to nothing, if at all, so the number of carriers depends strongly on the temperature.", "A plasma frequency under 0.2 eV may be mostly the k-mesh's noise.", "The remaining notes are on the crystal's structure and ground state.", "Another structure of this formula, one built by analogy with a form of AgScS₂, in space group R3m, lies 21 meV per atom below the crystal."]}, "run_times": {"this_property": ["r²SCAN+rVV10 single point with band energies, 5 runs (8 atoms, 216 k-points): from 19 s (bands at 117 k-points) to 30 s (bands at 728 k-points) on 16 vCPUs (Intel Xeon), summing to 2.1 min.", "BoltzTraP2, band interpolation and Boltzmann transport, 3 runs (8 atoms, 4 bands): from 3 s (117 irreducible k-points) to 4 s (728 irreducible k-points) on 4 vCPUs (AMD EPYC), summing to 11 s.", "Together these used 35 vCPU-minutes."]}}